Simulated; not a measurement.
{"step": "cyclo[C(CH2CH2)CHCHCHCHCH]* → cyclo[C(CHCH2)CHCHCHCHCH]* + H*", "face": "Ru(10-15)", "about": "Part of a network of reactions for the thermal atomic layer deposition of Ru on itself. The slab was cut from the crystal at rev-vdW-DF2's lattice (a = 2.711, c = 4.276 Å), and is 7.2 Å thick, with its lowest 50% of atoms held. It has narrow (0001) terraces, between steps of both close-packed sorts. In rev-vdW-DF2's tests of this slab with Cl, CO and an adatom, a finer k-mesh than the energies' moved an energy of adsorption by up to 0.01 eV (0.6%), a wider cell (where the site was the same) by 0.01 eV (0.6%), and more held layers by 0.13 eV (7.0%), where the percentages are of those energies' mean size.", "method": "Plane-wave PAW DFT in our DFT code. rev-vdW-DF2 made the structures and vibrations, from starts that learned potentials proposed, and r²SCAN+rVV10, optB88-vdW and RPBE are single points on those structures. optB88-vdW is close kin to rev-vdW-DF2, so their agreement shows little, and RPBE has no dispersion, so it binds large fragments too weakly. A star marks what is adsorbed. Each fragment is alone in its cell on a clean face, where a film that grows is crowded and rough. Energies are electronic, with no zero-point energy unless they say so. The slab is Ru80, with its lowest 40 atoms held, in a cell of 1.35 nm² by 25 Å, with a dipole correction. Its k-mesh is 2×2 shifted for structures and 3×3 for energies, which are extrapolated from a Gaussian smearing of 0.2 eV. Each energy had a search for lower electronic states. rev-vdW-DF2's also tested for a magnet, and the other methods have spin only where it found one. Wavenumbers are with the slab held still, so by the reduced mass the stretch of a bond to one of its atoms is too low, by up to about half where that atom is much the lighter. Reactants and products are each at their lowest found, and apart, from runs that aren't among those timed here. Atoms count as bonded within 1.22 times the sum of their covalent radii plus 0.1 Å, and hollows of different stacking aren't told apart.", "search": "The learned potential PET-MAD began 18 scans and 40 guesses with the bonds half made, and refined the lowest, which it also tried at 24 other places. Another learned potential climbed from 32 copies of the lowest tops. DFT tried 3 of the lowest paths, and a lower one may exist. Moves between sites and conformers are taken to be faster than the step. One calculator jumped between all these structures, which is the likely cause of any warning on its trajectory's energy.", "known_errors": ["Against 15 barriers of small molecules on Ru, Rh, Ir and NiAl, derived from measurements (three are those of functionals that match molecular beams, one of them RPBE), the mean absolute error was 0.41 eV (46% of the mean size) in rev-vdW-DF2, 0.50 (55%) in r²SCAN+rVV10, 0.35 (39%) in optB88-vdW and 0.16 (18%) in RPBE. On average rev-vdW-DF2 put the 7 from the gas 0.56 eV (77%) too low, the 5 splittings on the surface 0.29 eV (31%) too low and the 3 recombinations 0.28 eV (22%) too high. In rev-vdW-DF2, 29 differences between them of over 0.2 eV (0.87 on average) were 58% off, and 86% had the right sign. So rev-vdW-DF2 missed our pass mark (0.2 eV and 25%, with differences under 50% off and 85% right in sign). RPBE met it. Trends between faces are barely tested. No measured case had a halogen, a precursor or a large ligand, or was on Mo or a silicide.", "A random 162 steps were searched again on PET-MAD alone, about three times as hard and from another seed. In rev-vdW-DF2 its top was over 0.1 eV lower (about 14% of a typical barrier) in 24, and that much higher in 11. Only 10 of the lower ones were converged saddles that lead to the products, and those were at most 0.5 eV lower.", "As a test of the program alone, VASP made r²SCAN+rVV10 single points on the same structures for 1099 steps of smaller fragments without spin. Its barriers differed from our DFT code's by a mean 0.004 eV (0.6% of their mean size), and by at most 0.03."], "outcome": "The top is a saddle that was converged on DFT's forces, with a negative curvature along its mode. DFT relaxations from its two sides gave the structures before and after it. Those could stop at 0.05 eV/Å, so either may be a shelf and no true minimum.", "top_above_the_reactants_eV": {"rev-vdW-DF2": 0.4, "r²SCAN+rVV10": 0.39, "optB88-vdW": 0.5, "RPBE": 0.55, "range": "0.16 eV, 35% of their mean size (0.11 eV without RPBE)"}, "reaction_energy_eV": {"rev-vdW-DF2": -0.74, "r²SCAN+rVV10": -0.83, "optB88-vdW": -0.65, "RPBE": -0.53, "range": "0.30 eV, 44% of their mean size (0.18 eV without RPBE)", "signs": "agree"}, "rates": {"about": "By transition-state theory, at kT/h over the highest in free energy of the top and the two sides, with no tunnelling, diffusion or count of equivalent paths. Where two fragments meet, a constant is per site, and is to be multiplied by both coverages. The adsorbate's atoms vibrate harmonically on a rigid slab, with imaginary modes and those under 50 cm⁻¹ raised to that, which understates the entropy of what is loosely bound.", "°C": [200, 300, 400], "forward": {"rev-vdW-DF2_zero_point_change_to_the_top_eV": -0.13, "rev-vdW-DF2_prefactor_over_the_top_at_300_°C_per_s": "5.9e+12", "log10_rate_constant_per_s": {"rev-vdW-DF2": [9.8, 10.4, 10.8], "r²SCAN+rVV10": [9.9, 10.5, 10.9], "optB88-vdW": [8.8, 9.5, 10.1], "RPBE": [8.3, 9.1, 9.7], "range": [1.6, 1.4, 1.2], "range_without_RPBE": [1.1, 1.0, 0.8]}}, "backward": {"rev-vdW-DF2_zero_point_change_to_the_top_eV": 0.01, "rev-vdW-DF2_prefactor_over_the_top_at_300_°C_per_s": "5.4e+12", "log10_rate_constant_per_s": {"rev-vdW-DF2": [0.4, 2.6, 4.1], "r²SCAN+rVV10": [-0.4, 1.9, 3.5], "optB88-vdW": [0.3, 2.5, 4.0], "RPBE": [1.1, 3.2, 4.6], "range": [1.5, 1.3, 1.1], "range_without_RPBE": [0.8, 0.7, 0.6]}}}, "in_rev-vdW-DF2": {"apart": {"cyclo[C(CH2CH2)CHCHCHCHCH]*": "C to 1 Ru (×7)", "cyclo[C(CHCH2)CHCHCHCHCH]*": "C to 1 Ru (×8)", "H*": "H to 2 Ru"}, "along_the_path": {"before": {"eV_against_the_top_on_the_structures_mesh": -0.37, "parting_C4–H5_Å": 1.1, "bonded": "C to 1 Ru (×5)"}, "top": {"eV_against_the_top_on_the_structures_mesh": 0.0, "parting_C4–H5_Å": 1.43, "bonded": "C to 1 Ru (×8); H to 1 Ru"}, "after": {"eV_against_the_top_on_the_structures_mesh": -0.79, "parting_C4–H5_Å": 2.69, "bonded": "C to 1 Ru (×8); H to 2 Ru"}}, "at_the_top": {"bonds_to_the_slab_Å": {"C1–Ru(s)": [2.15], "C4–Ru(s)": [2.32], "H5–Ru(s)": [1.73], "C7–Ru(s)": [2.13], "C8–Ru(s)": [2.34], "C10–Ru(s)": [2.33], "C12–Ru(s)": [2.17], "C14–Ru(s)": [2.43], "C16–Ru(s)": [2.23]}, "own_bonds_Å": {"C1–C4": 1.46, "C4–C7": 1.5, "C7–C8": 1.43, "C8–C10": 1.45, "C10–C12": 1.43, "C12–C14": 1.42, "C7–C16": 1.44, "C14–C16": 1.46}, "bader_charge_e": -0.42, "bader_charges_e": {"C1": -0.15, "C4": -0.06, "C7": -0.09, "C8": -0.1, "C10": -0.09, "C12": -0.1, "C14": -0.09, "C16": -0.1}, "work_function_eV": {"clean": 4.87, "with_it": 4.17}, "d_band_centre_of_the_bonded_atoms_when_clean_eV": -1.32, "largest_move_of_a_slab_atom_Å": 0.1, "wavenumbers_cm-1": "729i 62 75 102 228 238 243 354 368 389 424 501 523 557 562 640 645 721 739 755 780 801 850 862 896 932 951 979 992 1088 1102 1116 1120 1161 1246 1298 1317 1352 1410 1421 1430 1434 1681 2966 3014 3045 3078 3084 3090 3095 3098", "structure_Å": "C1 0.00 0.00 2.03; H2 -0.27 0.93 2.54; H3 1.04 -0.28 2.19; C4 -1.02 -1.04 2.00; H5 -1.83 -0.79 0.85; H6 -1.93 -0.84 2.59; C7 -0.65 -2.49 1.92; C8 -1.63 -3.47 1.56; H9 -2.67 -3.16 1.43; C10 -1.38 -4.90 1.69; H11 -2.23 -5.57 1.72; C12 -0.09 -5.34 2.11; H13 0.07 -6.32 2.57; C14 0.97 -4.41 1.95; H15 2.00 -4.72 2.16; C16 0.70 -2.97 1.88; H17 1.54 -2.30 2.09; Ru(s) -0.55 -0.06 -0.06; Ru(s) -0.20 -2.76 -0.15; Ru(s) 0.06 -5.44 -0.05"}}, "run_times": ["a search for a fragment's poses with the learned potential PET-MAD (97 atoms): 877 s on 16 vCPUs (AMD EPYC).", "a search for a step's saddles with the learned potential PET-MAD (97 atoms): 596 s on 16 vCPUs (AMD EPYC).", "rev-vdW-DF2 search for a saddle and its ends in our DFT code, with the learned potential PET-MAD choosing the steps, 2 runs (97 atoms): 743 to 2,278 s each on 16 vCPUs (AMD EPYC, Intel Xeon).", "rev-vdW-DF2 relaxation of a slab in our DFT code (80 atoms): 45 s on 16 vCPUs (AMD EPYC).", "rev-vdW-DF2 single point on a slab in our DFT code, with a search for lower electronic states, 3 runs (80 to 97 atoms): 31 to 717 s each on 16 vCPUs (AMD EPYC, Intel Xeon).", "r²SCAN+rVV10 single point on a slab in our DFT code, with a search for lower electronic states, 2 runs (80 to 97 atoms): 170 to 566 s each on 16 vCPUs (AMD EPYC, Intel Xeon).", "optB88-vdW single point on a slab in our DFT code, with a search for lower electronic states, 2 runs (80 to 97 atoms): 45 to 80 s each on 16 vCPUs (AMD EPYC).", "RPBE single point on a slab in our DFT code, with a search for lower electronic states, 2 runs (80 to 97 atoms): 39 to 83 s each on 16 vCPUs (AMD EPYC).", "searches for saddles and their ends with a learned potential, and not DFT (97 atoms): 19 s on one shared H100.", "rev-vdW-DF2 force constants of an adsorbate by finite differences in our DFT code, 3 runs (97 atoms): 919 to 1,821 s each on 16 vCPUs (AMD EPYC, Intel Xeon)."]}